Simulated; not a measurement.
{"formula": "Ca3Pd3Zn", "space_group": "Cmcm", "property": "relaxed structure and formation energy", "method": {"name": "r²SCAN", "program": "dft", "known_error": "On alloys and other crystals with few anions or none in our tests, it missed measured formation enthalpies by 0.05 eV per atom and volumes by 1.5% on average. Its competing phases and elements may have used any of our builds. Put on one zero, their energies agreed within 0.13 meV per atom in nine of ten, but about one magnetic run in fifty ended in another state."}, "notes": ["A learned potential took the relaxation's first steps, and DFT finished it. No distortion of lower symmetry was looked for, except any that an order of spins or orbitals brings, so the crystal may be unstable against one.", "The hull is built from a list of measured and predicted phases of these elements, in the same method. Most of those were relaxed by a learned potential and then loosely by DFT, which in a few left the potential's cell as it was.", "In our tests the cohesive energies of 22 transition metals missed by 0.4 eV per atom on average, and a compound carries its elements' errors in proportion.", "The states at the Fermi level are averaged over about 0.1 eV.", "A label such as Ca1 counts that element's sites, in the structure's order.", "The formation energy is relative to fcc Ca, fcc Pd (ferromagnetic in r²SCAN, unlike the real metal; the moments lower that metal by about 10 meV per Pd atom) and hcp Zn.", "Our list of phases has no other structure of this formula, so none was compared."], "structure": {"cell": {"a": 4.212, "b": 10.523, "c": 13.888}, "sites": [["Ca", "4c", 0, 0.0126, 0.25], ["Ca", "8f", 0, 0.2916, 0.1042], ["Pd", "4c", 0, 0.7202, 0.25], ["Pd", "8f", 0, 0.4218, 0.586], ["Zn", "4a", 0, 0, 0]], "relaxed_in": "r²SCAN", "before_relaxation": {"source": "a calculated one from the Alexandria database", "space_group": "Cmcm", "cell": {"a": 4.263, "b": 10.559, "c": 13.983}, "sites": [["Ca", "4c", 0, 0.0133, 0.25], ["Ca", "8f", 0, 0.292, 0.1041], ["Pd", "4c", 0, 0.7234, 0.25], ["Pd", "8f", 0, 0.4213, 0.5868], ["Zn", "4a", 0, 0, 0]]}}, "values": {"formation_energy_eV_per_atom": -0.69, "energy_above_hull_meV_per_atom": 2, "cohesive_energy_eV_per_atom": 3.55, "band_gap_eV": 0.0, "states_at_fermi_level_per_eV_per_atom": 0.35, "unenhanced_sommerfeld_coefficient_mJ_per_K2_per_mol_of_atoms": 0.83, "density_g_per_cm3": 5.45, "volume_Å3_per_atom": 21.99, "magnetic_order": "none", "dimensions_of_bonding": 3, "is_polar": false, "nearest_neighbours_Å": {"Pd–Zn": 2.56, "Pd–Pd": 2.72, "Ca–Pd": 2.98}, "neighbours": {"Ca1": "7 Pd (2 at 3.03, 1 at 3.08 and 4 at 3.18 Å), 2 Zn at 3.47 Å and 6 Ca (2 at 3.57 and 4 at 3.73 Å)", "Ca2": "6 Pd at 2.98 to 3.09 Å, 3 Zn (2 at 3.37 and 1 at 3.39 Å) and 5 Ca (1 at 3.57, 2 at 3.68 and 2 at 3.73 Å)", "Pd1": "2 Pd at 2.72 Å (113° apart) and 7 Ca (4 at 3.02, 2 at 3.03 and 1 at 3.08 Å)", "Pd2": "2 Zn at 2.56 Å, 2 Pd at 2.72 and 2.90 Å and 6 Ca at 2.98 to 3.18 Å", "Zn": "4 Pd at 2.56 Å and 8 Ca (4 at 3.37, 2 at 3.39 and 2 at 3.47 Å) [distorted icosahedron]"}, "lowest_mixture_of_other_formulas": [{"formula": "Ca2Pd2Zn", "space_group": "Immm", "share_of_atoms": 0.714, "formation_energy_eV_per_atom": -0.701, "structure_is_by_analogy": true}, {"formula": "CaPd", "space_group": "Cmcm", "share_of_atoms": 0.286, "formation_energy_eV_per_atom": -0.67, "structure_is_by_analogy": true}], "energy_above_that_mixture_meV_per_atom": 2}, "notes_on_the_results": {"notes": ["The relaxed crystal is itself among the listed phases, one from Alexandria.", "No lower state came from starting with parallel spins."]}, "run_times": {"relaxation_and_ground_state": ["The learned potential PET-MAD, first guess at the structure, which DFT may not use (14 atoms): 10 s on 4 vCPUs (Intel Xeon).", "r²SCAN single point, 2 runs (14 atoms): 17 s (120 k-points, light settings) and 24 s (40 k-points, spin-polarised) on 4 vCPUs.", "r²SCAN single point, 3 runs (14 atoms): from 9 s (288 k-points) to 12 s (120 k-points, spin-polarised, light settings) on 16 vCPUs (AMD EPYC), summing to 33 s.", "r²SCAN relaxation, 2 runs (14 atoms): 13 s (180 k-points, 4 steps) and 18 s (288 k-points, 5 steps) on 16 vCPUs (AMD EPYC).", "r²SCAN single point with band energies (14 atoms, 160 k-points, bands at 147 k-points): 15 s on 16 vCPUs (AMD EPYC).", "Together these used 24 vCPU-minutes."]}}